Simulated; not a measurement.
{"formula": "ZnMnF6", "space_group": "P-31c", "property": "electric field gradients and quadrupole couplings", "method": {"name": "r²SCAN+U (U = 1.7 eV on Mn)", "program": "dft", "known_error": "In our tests on 74 crystals, none a known magnet or with a U, 83 quadrupole couplings lay typically 10% from the measured ones, but small ones can be far off, and in four salts with nearly degenerate d orbitals Fe's Mössbauer splittings were mostly 1.6 to 3 times too large."}, "notes": ["The gradients are for atoms at rest. Vzz is the tensor's principal value of largest size. A coupling is the size of eQVzz/h, for the isotope's tabulated quadrupole moment Q (Stone, IAEA, INDC(NDS)-0833, 2021).", "The gradients are those of the magnetic state, whose order, uneven filling of the orbitals or slight distortion can give a site a gradient or an asymmetry that the structure's symmetry forbids. Where it makes a site's atoms differ, the largest is given. An NQR line leaves out the hyperfine field of that order, which would split it.", "The remaining notes are on the crystal's structure and ground state.", "In our tests on five chlorides and bromides, the gap in r²SCAN with a U was up to 1.5 eV too narrow. We have tested no fluoride, whose gap may be several eV too narrow.", "r²SCAN+U can choose the wrong magnetic order, or give one to a crystal that really has none."], "caution": "The crystal's structure or ground state is in some doubt; see the notes after the results.", "structure": {"cell": {"a": 4.831, "c": 9.017}, "sites": [["Zn", "2c", "1/3", "2/3", 0.25], ["Mn", "2b", 0, 0, 0], ["F", "12i", 0.0167, 0.314, 0.1168]], "relaxed_in": "r²SCAN+U (U = 1.7 eV on Mn)", "starting_structure": "a calculated one from the Alexandria database"}, "values": {"sites": {"Zn": {"Vzz_1e21_V_per_m2": -1.39, "asymmetry": 0.0, "isotope": "67Zn", "quadrupole_coupling_size_MHz": 4.11, "highest_NQR_line_MHz": 1.23}, "Mn": {"Vzz_1e21_V_per_m2": -0.24, "asymmetry": 0.0, "Vzz_axis": "along c", "isotope": "55Mn", "quadrupole_coupling_size_MHz": 1.9, "highest_NQR_line_MHz": 0.569}, "F": {"Vzz_1e21_V_per_m2": 16.0, "asymmetry": 0.23}}}, "ground_state": {"method": "r²SCAN+U", "program": "dft", "energy_above_hull_meV_per_atom": 8, "magnetic_order": "ferromagnetic", "kind_of_order_is_decided_in_this_method": false}, "notes_on_the_results": {"notes": ["By Löwdin's projections, Mn's d orbitals hold 4.73 electrons, and dxy + dx²−y² − (dxz + dyz)/2 − dz² is 0.00, with z along the axis of Vzz. These counts move charge from anions to cations, so they compare only between sites with like neighbours, and to about 0.03 electron. A positive imbalance makes Vzz more positive, but uneven p orbitals, which aren't counted, often outweigh it.", "The remaining notes are on the crystal's structure and ground state.", "The crystal lies 8 meV per atom above another structure of this formula, one from the Materials Project in space group R-3.", "The magnetic order is undecided, since the lowest states are too close to rank with confidence.", "The gap depends on the order: in r²SCAN+U and on the same k-points, another state, with opposed spins and no net moment, has a gap that is 0.14 eV wider."]}, "run_times": {"this_property": ["r²SCAN+U single point with electric field gradients (16 atoms, 256 k-points, spin-polarised): 17 s on 16 vCPUs (AMD EPYC).", "r²SCAN+U single point (16 atoms, 256 k-points, spin-polarised): 14 s on 16 vCPUs (AMD EPYC).", "Together these used 8.3 vCPU-minutes."]}}